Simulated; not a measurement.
{"material": "amorphous SiO₂/largely crystalline HfO₂ with an oxide layer of 75% Zr and 25% Pr", "family": "dipole layers between amorphous silica and largely crystalline hafnia", "design": {"dopant": "Pr", "codopant": "Zr", "share": 75}, "added_cations_1e14_per_cm2": {"Pr": 1.81, "Zr": 5.44}, "method": "Learned potentials made this structure. NEP89 quenched the two films, and PET-MAD relaxed them, and then, with every mass set to 25 u, melted the middle of the stack at 5000 K, held it at 3200 K for 4.5 ps, cooled it to 1400 K in 9 ps and then to 100 K, and relaxed it. r²SCAN in our DFT code at 500 eV (PAW, Γ point, dipole correction) then relaxed it for up to 12 steps, towards 0.12 eV/Å. Atoms tagged 0 stayed where the potentials put them, and those tagged 2 moved as one body. The undoped stacks' and crystalline oxides' values were calculated beforehand in our DFT code, with the same PAW files. A threshold shift is the vacuum step of a blank, which is the same stack with a layer of HfO₂, less this stack's. The learned potential is poor for open 4f shells, so it melted La in place of Pr, and only the DFT relaxation tells the two apart. There Pr is trivalent, with its 4f electrons held in the core, so their levels are left out of the gap.", "check_against_measurements": "This method missed its check: for six elements, differences between mean shifts were 0.32 V off, where 0.25 was allowed and predicting no change gives 0.44. That supports a large change's direction, and not its size. The other quantities are unchecked. No measured shift was compared for Pr. No measured shift was compared for Zr.", "limits": "There is no silicon channel, gate metal or fixed charge, and the layer was put at the interface by hand. The potentials have no explicit long-range electrostatics. PET-MAD's energies favour large dipoles more than r²SCAN's do, so it probably exaggerates differences between layers. The slab's free faces can set its gap. The melt's height is fixed by an assumed volume for each oxide, which the added thickness mostly repeats.", "note": "This is one small glass. Its step scatters from glass to glass by 0.6 to 1.2 V, depending on the layer, so only the mean of many is a prediction. A state's shares are as our DFT code divides it among the atoms, and another division would give other shares.", "caution": "Some of these results are doubtful; see the notes after them.", "zero_of_the_shifts": "The blank only adds HfO₂ to HfO₂, which should shift nothing, yet its vacuum step lies 0.26 ± 0.05 V from that of the stack with no layer, for an unknown cause. So the zero of these shifts is unsure by about that much, and those from the blank were mostly more negative than the measured ones.", "threshold_shift_of_all_cells_V": {"mean": -0.261, "standard_error": 0.068, "cells": 128, "mean_from_the_stack_with_no_layer": 0.004}, "r2SCAN": {"vacuum_step_hafnia_less_silica_eV": -2.084, "slab_gap_eV": 3.754, "highest_filled_state_shares": {"O": 0.95, "Si": 0.03, "Hf": 0.01, "Pr": 0.01, "Zr": 0.0}, "lowest_empty_state_shares": {"O": 0.35, "Si": 0.01, "Hf": 0.2, "Pr": 0.03, "Zr": 0.41}, "threshold_shift_V": 0.457, "largest_force_left_eV_per_angstrom": 0.108, "dopants": {"Pr": {"effective_coordination_number": 5.5, "oxygen_bond_angstrom": 2.436, "share_of_its_oxygens_on_Si": 0.42, "share_of_its_oxygens_on_Hf": 0.58}, "Zr": {"effective_coordination_number": 5.06, "oxygen_bond_angstrom": 2.065, "share_of_its_oxygens_on_Si": 0.42, "share_of_its_oxygens_on_Hf": 0.54}}, "Si_O_Si_bridges": 41, "oxygens_on_one_Si": 14, "O_O_bonds": 0}, "structure_from_the_learned_potentials": {"cell_angstrom": [10.5, 10.5, 29.0], "elements": "O O O Si O Si Si Si O O O O O O Si O Si Si O O O O O O Si O Si O O Si Si Si O Si O O O Si Si O O O O O O O O Si O O O Si O Si O O O O O O Si O Si O Si O Si O Si O Si O O O O O O O Hf O O O O O O Hf Hf Hf O Hf O Hf O O Hf O O O O O O O O O O Hf O O Hf O O O O Hf O Hf Hf O O O O Hf O Hf O O Hf O O O Hf Hf O O Hf Hf Hf Hf O Hf Hf O O Hf O Pr Zr O Zr O Pr Zr Zr O O O O O O Zr O O O O O O Zr", "tags": "10100011111111100111100011000101010111110011101110101110000000100111000011211211212212221111122212121121122211221111222221211221111121222221222111111111111111111111111", "positions_angstrom": [[5.599, 8.08, 11.503], [4.009, 0.845, 5.716], [2.703, 8.433, 12.201], [4.506, 9.771, 5.831], [3.148, 3.468, 6.183], [2.521, 4.906, 6.779], [3.376, 5.002, 9.727], [8.319, 3.05, 8.924], [3.313, 2.252, 12.14], [9.757, 5.848, 10.574], [7.216, 1.249, 15.385], [0.098, 8.401, 12.73], [1.829, 4.783, 10.132], [8.335, 7.025, 12.595], [4.807, 1.592, 12.083], [4.399, 2.02, 8.076], [7.486, 9.611, 6.022], [5.265, 2.659, 9.295], [0.95, 1.096, 16.23], [1.949, 9.437, 15.138], [7.267, 10.11, 12.167], [7.993, 0.663, 5.881], [10.472, 0.589, 6.265], [8.596, 8.468, 5.608], [5.954, 9.691, 11.357], [7.108, 6.237, 10.491], [9.773, 7.464, 6.164], [3.448, 8.718, 5.119], [9.188, 4.302, 8.293], [0.939, 0.213, 14.825], [3.411, 1.947, 6.778], [8.558, 6.879, 10.957], [0.634, 7.739, 5.274], [2.403, 2.499, 13.454], [2.069, 1.305, 7.436], [9.93, 10.145, 14.555], [0.087, 3.757, 11.796], [1.29, 7.878, 11.77], [0.61, 5.135, 11.148], [6.698, 3.181, 8.714], [2.666, 6.396, 6.071], [0.243, 10.16, 8.661], [8.941, 8.241, 10.058], [4.342, 3.766, 9.996], [9.087, 1.884, 12.913], [9.349, 5.873, 6.091], [5.932, 9.859, 9.741], [1.254, 5.16, 14.636], [0.995, 8.116, 10.161], [8.902, 1.745, 8.159], [5.534, 1.776, 10.635], [9.834, 4.478, 6.804], [4.203, 6.18, 10.503], [9.073, 3.157, 11.947], [1.338, 1.274, 13.64], [1.863, 9.152, 6.96], [10.144, 7.732, 7.74], [6.03, 9.548, 5.249], [9.42, 3.087, 5.999], [0.948, 4.583, 6.953], [9.185, 1.55, 6.559], [3.348, 5.159, 8.137], [5.638, 6.917, 10.322], [7.209, 9.273, 7.585], [2.166, 7.961, 5.845], [4.718, 10.444, 12.141], [10.306, 8.596, 9.146], [8.607, 2.777, 10.455], [1.078, 0.036, 7.321], [4.611, 9.432, 7.428], [5.838, 8.989, 8.383], [5.655, 7.423, 8.771], [0.949, 9.344, 18.097], [3.51, 2.514, 18.371], [1.824, 4.386, 23.828], [1.012, 2.628, 18.152], [8.07, 7.082, 17.849], [4.263, 0.877, 23.878], [4.773, 0.827, 18.482], [0.712, 0.822, 20.066], [1.859, 2.639, 21.872], [3.582, 9.657, 18.196], [1.823, 0.886, 23.825], [7.076, 7.88, 23.829], [0.82, 4.385, 20.293], [5.701, 4.38, 22.355], [0.452, 4.382, 22.353], [8.369, 6.129, 23.453], [6.071, 2.697, 18.243], [2.072, 2.754, 19.829], [7.72, 9.014, 14.76], [4.541, 7.875, 18.407], [4.224, 4.004, 16.467], [4.266, 4.379, 23.879], [5.7, 0.878, 22.356], [9.513, 0.882, 23.881], [5.083, 7.857, 16.182], [1.861, 9.63, 21.871], [1.19, 4.275, 16.039], [9.516, 4.381, 23.878], [3.315, 0.834, 20.063], [10.218, 5.71, 14.476], [9.832, 2.634, 22.063], [4.654, 1.166, 16.557], [0.36, 6.275, 18.218], [8.367, 9.628, 23.454], [9.837, 9.634, 22.065], [4.584, 2.628, 22.065], [7.303, 9.481, 19.766], [2.151, 6.527, 14.918], [7.111, 6.131, 21.869], [9.835, 6.131, 22.059], [2.86, 6.879, 17.758], [4.79, 4.29, 18.351], [5.908, 7.94, 20.153], [1.838, 6.154, 19.665], [8.366, 2.631, 23.456], [4.585, 9.628, 22.063], [7.112, 9.625, 21.872], [7.075, 4.383, 23.825], [1.825, 7.879, 23.822], [6.977, 8.15, 16.379], [1.862, 6.127, 21.866], [9.847, 7.999, 18.638], [0.675, 7.93, 20.238], [4.586, 6.128, 22.062], [0.45, 0.884, 22.355], [8.889, 9.835, 18.52], [6.29, 0.818, 20.07], [6.001, 4.409, 20.244], [2.222, 9.609, 19.796], [7.416, 2.839, 19.698], [9.517, 7.879, 23.875], [6.199, 9.387, 18.044], [0.452, 7.88, 22.35], [5.704, 7.878, 22.356], [3.116, 6.128, 23.451], [3.115, 2.63, 23.454], [4.265, 7.878, 23.879], [7.208, 6.186, 19.705], [3.117, 9.627, 23.453], [7.109, 2.629, 21.872], [7.072, 0.879, 23.825], [9.413, 7.846, 14.214], [5.72, 2.112, 13.312], [4.102, 7.696, 13.699], [5.632, 2.481, 15.34], [8.285, 4.608, 19.07], [10.376, 0.882, 18.168], [7.888, 6.603, 15.297], [9.19, 5.094, 16.764], [7.126, 5.343, 13.826], [8.081, 0.469, 13.838], [3.209, 4.621, 19.555], [8.494, 7.805, 20.178], [8.033, 4.232, 12.509], [1.881, 4.049, 13.595], [3.226, 7.819, 20.021], [1.305, 6.248, 12.097], [2.509, 2.76, 16.558], [5.333, 5.858, 13.441], [7.024, 4.056, 15.406], [3.363, 2.313, 14.746], [10.182, 7.826, 16.222], [8.827, 1.958, 18.667], [5.673, 6.113, 18.292], [1.66, 7.907, 16.438]]}, "structure_after_r2SCAN": {"cell_angstrom": [10.5, 10.5, 29.0], "elements": "O O O Si O Si Si Si O O O O O O Si O Si Si O O O O O O Si O Si O O Si Si Si O Si O O O Si Si O O O O O O O O Si O O O Si O Si O O O O O O Si O Si O Si O Si O Si O Si O O O O O O O Hf O O O O O O Hf Hf Hf O Hf O Hf O O Hf O O O O O O O O O O Hf O O Hf O O O O Hf O Hf Hf O O O O Hf O Hf O O Hf O O O Hf Hf O O Hf Hf Hf Hf O Hf Hf O O Hf O Pr Zr O Zr O Pr Zr Zr O O O O O O Zr O O O O O O Zr", "tags": "10100011111111100111100011000101010111110011101110101110000000100111000011211211212212221111122212121121122211221111222221211221111121222221222111111111111111111111111", "positions_angstrom": [[5.7, 8.133, 11.487], [4.009, 0.845, 5.716], [2.849, 8.472, 12.039], [4.506, 9.771, 5.831], [3.148, 3.468, 6.183], [2.521, 4.906, 6.779], [3.444, 5.023, 9.725], [8.338, 3.051, 8.916], [3.438, 2.295, 12.026], [9.82, 5.881, 10.488], [7.213, 1.231, 15.308], [0.271, 8.576, 12.645], [1.912, 4.785, 10.166], [8.506, 7.092, 12.55], [4.925, 1.635, 12.005], [4.399, 2.02, 8.076], [7.486, 9.611, 6.022], [5.31, 2.678, 9.239], [1.138, 1.3, 16.124], [2.152, 9.646, 15.012], [7.41, 10.151, 12.092], [7.993, 0.663, 5.881], [10.472, 0.589, 6.265], [8.596, 8.468, 5.608], [6.074, 9.737, 11.316], [7.168, 6.281, 10.488], [9.773, 7.464, 6.164], [3.448, 8.718, 5.119], [9.188, 4.302, 8.293], [1.094, 0.4, 14.733], [3.411, 1.947, 6.778], [8.633, 6.909, 10.909], [0.634, 7.739, 5.274], [2.56, 2.668, 13.327], [2.069, 1.305, 7.436], [10.094, 10.309, 14.494], [0.125, 3.832, 11.782], [1.413, 7.955, 11.673], [0.664, 5.196, 11.114], [6.732, 3.202, 8.657], [2.666, 6.396, 6.071], [0.243, 10.16, 8.661], [8.982, 8.285, 10.05], [4.45, 3.814, 9.967], [9.14, 2.023, 12.952], [9.349, 5.873, 6.091], [5.961, 9.885, 9.715], [1.526, 5.347, 14.476], [1.059, 8.119, 10.076], [8.902, 1.745, 8.159], [5.609, 1.763, 10.546], [9.834, 4.478, 6.804], [4.26, 6.202, 10.516], [9.111, 3.236, 11.909], [1.482, 1.469, 13.558], [1.863, 9.152, 6.96], [10.144, 7.732, 7.74], [6.03, 9.548, 5.249], [9.42, 3.087, 5.999], [0.948, 4.583, 6.953], [9.185, 1.55, 6.559], [3.348, 5.159, 8.137], [5.69, 6.938, 10.328], [7.209, 9.273, 7.585], [2.166, 7.961, 5.845], [4.869, 10.484, 12.167], [10.332, 8.609, 9.123], [8.64, 2.762, 10.448], [1.078, 0.036, 7.321], [4.611, 9.432, 7.428], [5.838, 8.989, 8.383], [5.655, 7.423, 8.771], [1.284, 9.598, 17.954], [3.879, 2.868, 18.345], [2.186, 4.674, 23.693], [1.378, 2.863, 18.025], [8.454, 7.318, 17.759], [4.625, 1.165, 23.743], [5.038, 1.156, 18.403], [1.045, 1.095, 19.954], [2.221, 2.928, 21.737], [3.94, 9.938, 18.123], [2.185, 1.174, 23.69], [7.438, 8.169, 23.694], [1.16, 4.682, 20.152], [6.062, 4.668, 22.22], [0.814, 4.671, 22.218], [8.731, 6.418, 23.318], [6.384, 2.971, 18.065], [2.399, 3.077, 19.708], [7.929, 9.068, 14.68], [4.849, 8.155, 18.306], [4.462, 4.259, 16.335], [4.628, 4.667, 23.744], [6.062, 1.167, 22.221], [9.875, 1.17, 23.746], [5.256, 8.134, 16.034], [2.223, 9.919, 21.736], [1.486, 4.472, 15.882], [9.878, 4.669, 23.744], [3.645, 1.12, 19.951], [10.48, 5.89, 14.379], [10.194, 2.922, 21.928], [4.628, 1.486, 16.496], [0.719, 6.568, 18.09], [8.729, 9.917, 23.319], [10.199, 9.922, 21.93], [4.946, 2.917, 21.93], [7.619, 9.747, 19.621], [2.423, 6.722, 14.772], [7.472, 6.42, 21.735], [10.197, 6.42, 21.924], [3.182, 7.14, 17.661], [5.116, 4.598, 18.167], [6.237, 8.195, 20.034], [2.197, 6.454, 19.537], [8.728, 2.919, 23.321], [4.947, 9.916, 21.928], [7.474, 9.914, 21.737], [7.437, 4.671, 23.691], [2.187, 8.168, 23.687], [7.181, 8.197, 16.27], [2.223, 6.416, 21.732], [10.171, 8.286, 18.526], [1.011, 8.224, 20.111], [4.948, 6.417, 21.928], [0.811, 1.173, 22.22], [9.232, 10.124, 18.444], [6.62, 1.093, 19.922], [6.336, 4.705, 20.083], [2.538, 9.892, 19.665], [7.728, 3.12, 19.523], [9.879, 8.167, 23.74], [6.558, 9.539, 17.894], [0.814, 8.168, 22.216], [6.066, 8.166, 22.221], [3.478, 6.416, 23.316], [3.477, 2.919, 23.319], [4.627, 8.166, 23.744], [7.56, 6.463, 19.556], [3.479, 9.916, 23.318], [7.471, 2.918, 21.738], [7.434, 1.168, 23.691], [9.64, 7.946, 14.111], [5.876, 2.216, 13.17], [4.298, 7.97, 13.622], [5.8, 2.628, 15.168], [8.625, 4.871, 18.936], [10.69, 1.141, 18.043], [8.146, 6.653, 15.269], [9.663, 5.381, 16.694], [7.277, 5.494, 13.75], [8.191, 0.528, 13.772], [3.571, 4.963, 19.432], [8.823, 8.091, 20.064], [8.072, 4.343, 12.393], [2.082, 4.237, 13.394], [3.556, 8.11, 19.921], [1.322, 6.342, 12.05], [2.855, 2.943, 16.468], [5.506, 6.094, 13.434], [7.129, 4.129, 15.231], [3.565, 2.553, 14.588], [10.482, 7.98, 16.096], [9.154, 2.255, 18.507], [6.051, 6.43, 18.074], [1.949, 8.094, 16.304]]}, "notes_on_the_results": {"known_limit": "Where our DFT code holds a lanthanide's 4f shell in the core, it uses pslibrary's PAW files with an added f projector. That projector was set by agreement with VASP, so a repeat in VASP isn't wholly independent. "}, "run_times": ["melt and quench of 2 cells with the learned potential PET-MAD, 64 runs (167 atoms): 2,138 to 7,939 s each on 4 vCPUs (AMD EPYC, Intel Xeon).", "r²SCAN relaxation in our DFT code, 128 runs (167 atoms): 136 to 1,283 s each on 16 vCPUs (AMD EPYC, Intel Xeon).", "HSE06 single point in our DFT code, 4 runs (167 atoms): 531 to 1,352 s each on 16 vCPUs (AMD EPYC, Intel Xeon)."]}